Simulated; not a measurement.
{"material": "I4/mcm Ta₂Ni(110) on P6/mmm MgB₂(10-11)", "family": "joints between two conductors", "design": {"substrate": "MgB2", "film": "Ta2Ni", "fit": 1}, "method": "One abrupt interface between two stoichiometric slabs in vacuum, at 0 K, with the film strained to the substrate. Indices are on the axes of each space group's standard setting. Each crystal was relaxed beforehand in r²SCAN+rVV10 in VASP. The learned potential PET-MAD ranked its faces and endings, and with D3 chose the arrangement, and but for magnetic metals and some other magnets set the film's thinning and inner displacements and each slab's far face, which DFT holds as they are. r²SCAN+rVV10 in our DFT code (PAW, 480 eV, dipole correction) relaxed up to 6 Å on each side of the interface, and the same atoms of each slab alone, for up to three pairs of endings. The values are those of the pair with the highest work of separation less the cost of its two cuts, which is the potential's less what the bare slabs gain in DFT.", "check_against_measurements": {"summary": "The works were compared with published values for 30 pairs. The 6 pairs of solid elements, whose values rest on estimated surface energies, were 0.27 J/m² off (root mean square), but the 24 of a metal on a carbide, nitride or boride, mostly measured as liquid drops and then raised by 28% (the median by which the solid metals' calculated surface energies exceed their liquids' measured surface tensions), were 1.3 J/m² too high on average, and their differences hardly beat predicting none (1.15 against 1.26 J/m²). The work functions of 41 faces, nearly all of elements, were 0.31 eV off, and 0.11 eV too low on average. Works between other compounds, and the distance, are unchecked. About a fifth of the library was added after this comparison: most of its magnets, ordered alloys and semimetals, every crystal of over 24 atoms, and those with Pr, Nd or a noble gas.", "properties": {"work of separation": {"bar": "missed, with an error in a change of 1.18 J/m², against a bar of 0.45 and 1.44 for predicting no change", "least_change_taken_as_resolved": "1.45 J/m²"}, "contact potential": {"bar": "missed, with an error in a change of 0.41 eV, against a bar of 0.30 and 0.82 for predicting no change", "least_change_taken_as_resolved": "0.45 eV"}}}, "warnings": ["Nothing tests how far the two crystals would react in time, or whether this interface could be grown. Other faces, endings or oxygen contents can give very different values."], "substrate": {"formula": "MgB2", "space_group": "P6/mmm", "lattice_lengths_A": [3.068, 3.068, 3.491], "face": "(10-11)", "cells_in_the_ending": 1, "outer_planes_before_relaxing": "B, Mg at 0.4 Å, B at 0.7 Å, B at 2.1 Å", "on_the_relaxed_bare_face": "each element's outermost atom lies at a depth of 0.0 Å for B and 0.2 Å for Mg", "bare_work_function_eV": 3.61}, "film": {"formula": "Ta2Ni", "space_group": "I4/mcm", "lattice_lengths_A": [6.167, 6.167, 4.831], "face": "(110)", "cells_in_the_ending": 1, "outer_planes_before_relaxing": "Ta₂, Ta at 1.4 Å, Ni₂ at 2.2 Å, Ta at 3.0 Å", "on_the_relaxed_bare_face": "each element's outermost atom lies at a depth of 0.0 Å for Ta and 2.1 Å for Ni", "note": "The lattice lengths are the unstrained crystal's, and the bare levels the strained film's.", "bare_work_function_eV": 3.99}, "fit": "4 cells of Ta₂Ni(110) on 6 of MgB₂(10-11), with [1-10] along [10-1-2], in 80.7 Å² and 180 atoms; the film is strained by +0.6% and −4.8% in the plane and +1.8% along its normal", "values": {"work_of_separation_J_per_m2": 4.46, "shortest_distance_across_A": 2.21, "contact_potential_eV": 0.38}, "standard_errors": {}, "definitions": {"work_of_separation_J_per_m2": "The energy to part the interface into two relaxed slabs, with the film still strained.", "shortest_distance_across_A": "The shortest distance between an atom of the substrate and one of the film.", "contact_potential_eV": "The film's work function less the substrate's, on the bare faces that join."}, "search": ["the learned potential PET-MAD, with D3's dispersion, relaxed 30 placings of 3 pairs of endings, and has a work of separation of 4.98 J/m² for this one", "MgB₂ ends, before relaxing and in one cell of its face, in B, Mg at 0.4 Å, B at 0.7 Å, B at 2.1 Å", "Ta₂Ni ends, before relaxing and in one cell of its face, in Ta₂, Ta at 1.4 Å, Ni₂ at 2.2 Å, Ta at 3.0 Å"], "other_endings": ["in the same DFT with Ta₂Ni ending in Ni₂, Ta at 0.8 Å, Ta₂ at 2.2 Å, which ranks 0.93 J/m² behind: contact potential +0.84 eV and work of separation 3.66 J/m², with a bare work function of 4.45 eV for Ta₂Ni and Ni–B nearest across (its joined cell's furthest atom, of B, moved 0.35 Å)", "in the same DFT with Ta₂Ni ending in Ta, Ni₂ at 0.8 Å, Ta at 1.6 Å, Ta₂ at 3.0 Å, which ranks 1.17 J/m² behind: contact potential +0.24 eV and work of separation 3.29 J/m², with a bare work function of 3.85 eV for Ta₂Ni and Ta–B nearest across (its joined cell's furthest atom, of Ta, moved 0.39 Å)"], "bonding": "shortest distance across 2.21 Å (Ta–B, the film's atom first); contacts within 1.17 times their covalent radii and 0.7 Å of both atoms' shortest: Ta–B 24.8 per nm² at 2.21–2.76 Å, Ta–Mg 16.1 per nm² at 2.78–3.36 Å", "structure": {"cell_A": [[0.0, 8.774, 0.0], [-9.203, 0.0, 0.0], [0.0, 0.0, 38.4]], "symbols": "B Mg B B Mg B B Mg B B Mg B B Mg B B Mg B B Mg B B Mg B B Mg B B Mg B B Mg B B Mg B B Mg B B Mg B B Mg B B Mg B B Mg B B Mg B B Mg B B Mg B B Mg B B Mg B B Mg B B Mg B B Mg B B Mg B B Mg B B Mg B B Mg B B Mg B B Mg B B Mg B B Mg B B Mg B B Mg B B Mg B Ta Ni Ni Ta Ta Ta Ta Ni Ni Ta Ta Ta Ta Ni Ni Ta Ta Ta Ta Ni Ni Ta Ta Ta Ta Ni Ni Ta Ta Ta Ta Ni Ni Ta Ta Ta Ta Ni Ni Ta Ta Ta Ta Ni Ni Ta Ta Ta Ta Ni Ni Ta Ta Ta Ta Ni Ni Ta Ta Ta Ta Ni Ni Ta Ta Ta Ta Ni Ni Ta Ta Ta", "substrate_atoms": 108, "positions_from_the_learned_potential_A": [[-6.13, 2.81, 7.06], [-4.61, 0.82, 7.19], [-4.6, 3.26, 7.4], [-4.6, 4.34, 8.97], [-6.14, 2.36, 9.41], [-4.6, 0.42, 9.65], [-4.6, 1.48, 11.08], [-4.6, 3.95, 11.45], [-6.14, 2.02, 11.78], [-6.14, 3.1, 13.19], [-4.6, 1.18, 13.5], [-4.6, 3.67, 13.88], [-6.15, 0.34, 15.22], [-6.16, 2.79, 15.58], [-4.6, 0.91, 15.9], [-4.6, 1.99, 17.29], [-6.06, 0.06, 17.55], [-6.11, 2.36, 17.98], [-7.67, 7.19, 7.06], [-6.14, 5.21, 7.19], [-6.13, 7.64, 7.4], [-6.13, 8.72, 8.97], [-7.67, 6.75, 9.41], [-6.14, 4.81, 9.65], [-6.13, 5.87, 11.08], [-6.14, 8.34, 11.45], [-7.67, 6.41, 11.78], [-7.67, 7.48, 13.19], [-6.14, 5.56, 13.54], [-6.14, 8.02, 13.86], [-7.67, 4.71, 15.32], [-7.69, 7.16, 15.6], [-6.15, 5.29, 16.02], [-6.12, 6.34, 17.55], [-7.61, 4.29, 17.86], [-7.76, 6.68, 18.01], [-3.07, 2.81, 7.06], [-1.54, 0.82, 7.19], [-1.53, 3.26, 7.4], [-1.53, 4.34, 8.97], [-3.07, 2.36, 9.41], [-1.53, 0.42, 9.65], [-1.53, 1.48, 11.08], [-1.54, 3.95, 11.45], [-3.07, 2.02, 11.78], [-3.07, 3.1, 13.19], [-1.53, 1.17, 13.52], [-1.54, 3.63, 13.89], [-3.05, 0.34, 15.22], [-3.04, 2.79, 15.58], [-1.52, 0.84, 15.94], [-1.54, 1.84, 17.39], [-3.14, 0.07, 17.55], [-3.09, 2.36, 17.98], [-4.6, 7.19, 7.06], [-3.07, 5.21, 7.19], [-3.07, 7.64, 7.4], [-3.07, 8.72, 8.97], [-4.6, 6.75, 9.41], [-3.07, 4.81, 9.65], [-3.07, 5.87, 11.08], [-3.07, 8.34, 11.45], [-4.6, 6.41, 11.78], [-4.6, 7.48, 13.19], [-3.06, 5.57, 13.54], [-3.07, 8.02, 13.86], [-4.6, 4.78, 15.27], [-4.6, 7.18, 15.62], [-3.05, 5.29, 16.02], [-3.08, 6.35, 17.55], [-4.6, 4.41, 17.49], [-4.6, 6.96, 18.22], [-9.2, 2.81, 7.06], [-7.67, 0.82, 7.19], [-7.67, 3.26, 7.4], [-7.67, 4.34, 8.97], [-0.0, 2.36, 9.41], [-7.67, 0.42, 9.65], [-7.67, 1.48, 11.08], [-7.67, 3.95, 11.45], [-9.2, 2.02, 11.78], [-0.0, 3.1, 13.19], [-7.68, 1.17, 13.52], [-7.66, 3.63, 13.89], [-9.2, 0.31, 15.28], [-0.0, 2.76, 15.66], [-7.68, 0.84, 15.94], [-7.66, 1.83, 17.39], [-9.2, 8.65, 17.93], [-0.0, 2.24, 18.18], [-1.53, 7.19, 7.06], [-0.0, 5.21, 7.19], [-9.2, 7.64, 7.4], [-9.2, 8.72, 8.97], [-1.54, 6.75, 9.41], [-0.0, 4.81, 9.65], [-9.2, 5.87, 11.08], [-0.0, 8.34, 11.45], [-1.53, 6.41, 11.78], [-1.53, 7.48, 13.19], [-0.0, 5.54, 13.53], [-0.0, 8.01, 13.88], [-1.53, 4.71, 15.32], [-1.52, 7.16, 15.6], [-9.2, 5.17, 15.95], [-0.0, 6.2, 17.32], [-1.59, 4.29, 17.87], [-1.45, 6.68, 18.01], [-0.0, 4.39, 31.34], [-3.45, 6.58, 30.83], [-1.15, 6.58, 30.83], [-2.3, 4.38, 29.92], [-0.0, 5.77, 28.58], [-0.0, 3.0, 28.58], [-2.3, 4.38, 27.2], [-1.15, 6.58, 26.4], [-3.45, 6.58, 26.4], [-9.2, 4.38, 25.58], [-2.31, 5.77, 24.21], [-2.32, 3.0, 24.21], [-9.2, 4.47, 22.87], [-3.47, 6.59, 22.03], [-1.17, 6.6, 21.99], [-2.31, 4.4, 21.15], [-9.2, 6.04, 19.73], [-9.2, 3.32, 20.22], [-2.3, 8.77, 31.34], [-5.75, 2.19, 30.83], [-3.45, 2.19, 30.83], [-4.6, 8.77, 29.92], [-2.3, 1.38, 28.58], [-2.3, 7.39, 28.58], [-4.6, 8.77, 27.2], [-3.45, 2.19, 26.4], [-5.75, 2.19, 26.4], [-2.3, 8.77, 25.58], [-4.6, 1.4, 24.17], [-4.6, 7.4, 24.21], [-2.33, 8.77, 22.77], [-5.76, 2.15, 21.9], [-3.44, 2.15, 21.9], [-4.6, 0.06, 20.9], [-1.96, 1.46, 19.73], [-2.45, 7.36, 19.82], [-4.6, 4.39, 31.34], [-8.05, 6.58, 30.83], [-5.75, 6.58, 30.83], [-6.9, 4.38, 29.92], [-4.6, 5.77, 28.58], [-4.6, 3.0, 28.58], [-6.9, 4.38, 27.2], [-5.75, 6.58, 26.4], [-8.05, 6.58, 26.4], [-4.6, 4.38, 25.58], [-6.9, 5.77, 24.21], [-6.88, 3.0, 24.21], [-4.6, 4.31, 22.8], [-8.03, 6.6, 21.99], [-5.73, 6.59, 22.03], [-6.89, 4.4, 21.16], [-4.6, 5.55, 20.03], [-4.6, 2.74, 19.68], [-6.9, 8.77, 31.34], [-1.15, 2.19, 30.83], [-8.05, 2.19, 30.83], [-0.0, 8.77, 29.92], [-6.9, 1.38, 28.58], [-6.9, 7.39, 28.58], [-9.2, 8.77, 27.2], [-8.05, 2.19, 26.4], [-1.15, 2.19, 26.4], [-6.9, 8.77, 25.58], [-9.2, 1.36, 24.23], [-9.2, 7.38, 24.2], [-6.87, 8.77, 22.77], [-1.15, 2.18, 22.1], [-8.05, 2.18, 22.1], [-9.2, 8.72, 21.18], [-7.24, 1.46, 19.74], [-6.75, 7.36, 19.82]], "relaxed_positions_A": [[-6.13, 2.81, 7.06], [-4.61, 0.82, 7.19], [-4.6, 3.26, 7.4], [-4.6, 4.34, 8.97], [-6.14, 2.36, 9.41], [-4.6, 0.42, 9.65], [-4.6, 1.48, 11.08], [-4.6, 3.95, 11.45], [-6.14, 2.02, 11.78], [-6.14, 3.1, 13.19], [-4.6, 1.18, 13.52], [-4.6, 3.65, 13.88], [-6.15, 0.34, 15.27], [-6.16, 2.79, 15.61], [-4.6, 0.87, 15.96], [-4.6, 1.98, 17.38], [-6.07, 0.04, 17.59], [-6.12, 2.34, 18.06], [-7.67, 7.19, 7.06], [-6.14, 5.21, 7.19], [-6.13, 7.64, 7.4], [-6.13, 8.72, 8.97], [-7.67, 6.75, 9.41], [-6.14, 4.81, 9.65], [-6.13, 5.87, 11.08], [-6.14, 8.34, 11.45], [-7.67, 6.41, 11.78], [-7.67, 7.48, 13.19], [-6.14, 5.56, 13.54], [-6.14, 8.01, 13.87], [-7.67, 4.71, 15.34], [-7.69, 7.15, 15.62], [-6.16, 5.25, 16.05], [-6.13, 6.34, 17.61], [-7.62, 4.28, 17.94], [-7.74, 6.69, 18.08], [-3.07, 2.81, 7.06], [-1.54, 0.82, 7.19], [-1.53, 3.26, 7.4], [-1.53, 4.34, 8.97], [-3.07, 2.36, 9.41], [-1.53, 0.42, 9.65], [-1.53, 1.48, 11.08], [-1.54, 3.95, 11.45], [-3.07, 2.02, 11.78], [-3.07, 3.1, 13.19], [-1.53, 1.17, 13.53], [-1.54, 3.62, 13.9], [-3.05, 0.34, 15.27], [-3.04, 2.79, 15.61], [-1.53, 0.82, 15.97], [-1.53, 1.81, 17.47], [-3.13, 0.04, 17.59], [-3.08, 2.34, 18.06], [-4.6, 7.19, 7.06], [-3.07, 5.21, 7.19], [-3.07, 7.64, 7.4], [-3.07, 8.72, 8.97], [-4.6, 6.75, 9.41], [-3.07, 4.81, 9.65], [-3.07, 5.87, 11.08], [-3.07, 8.34, 11.45], [-4.6, 6.41, 11.78], [-4.6, 7.48, 13.19], [-3.06, 5.56, 13.54], [-3.06, 8.01, 13.87], [-4.6, 4.75, 15.32], [-4.6, 7.17, 15.62], [-3.05, 5.25, 16.05], [-3.08, 6.34, 17.61], [-4.6, 4.42, 17.55], [-4.6, 6.89, 18.21], [-9.2, 2.81, 7.06], [-7.67, 0.82, 7.19], [-7.67, 3.26, 7.4], [-7.67, 4.34, 8.97], [-0.0, 2.36, 9.41], [-7.67, 0.42, 9.65], [-7.67, 1.48, 11.08], [-7.67, 3.95, 11.45], [-9.2, 2.02, 11.78], [0.0, 3.1, 13.19], [-7.67, 1.17, 13.53], [-7.67, 3.62, 13.9], [-9.2, 0.32, 15.31], [0.0, 2.76, 15.69], [-7.68, 0.82, 15.97], [-7.67, 1.81, 17.47], [-9.2, 8.66, 17.96], [0.0, 2.22, 18.25], [-1.53, 7.19, 7.06], [-0.0, 5.21, 7.19], [-9.2, 7.64, 7.4], [-9.2, 8.72, 8.97], [-1.54, 6.75, 9.41], [-0.0, 4.81, 9.65], [-9.2, 5.87, 11.08], [-0.0, 8.34, 11.45], [-1.53, 6.41, 11.78], [-1.53, 7.48, 13.19], [-0.0, 5.54, 13.53], [-0.0, 8.0, 13.89], [-1.53, 4.71, 15.34], [-1.51, 7.15, 15.62], [-9.2, 5.19, 15.97], [0.0, 6.22, 17.39], [-1.58, 4.28, 17.94], [-1.46, 6.69, 18.08], [-0.0, 4.37, 31.47], [-3.45, 6.56, 30.95], [-1.15, 6.56, 30.95], [-2.3, 4.36, 30.04], [-0.0, 5.75, 28.71], [-0.0, 2.98, 28.71], [-2.3, 4.36, 27.33], [-1.15, 6.56, 26.53], [-3.45, 6.56, 26.53], [-9.2, 4.36, 25.7], [-2.32, 5.75, 24.32], [-2.31, 2.97, 24.33], [-9.2, 4.42, 22.94], [-3.47, 6.56, 22.13], [-1.17, 6.57, 22.06], [-2.31, 4.37, 21.22], [-9.2, 6.03, 19.8], [-9.2, 3.3, 20.28], [-2.3, 8.75, 31.47], [-5.75, 2.17, 30.95], [-3.45, 2.17, 30.95], [-4.6, 8.75, 30.04], [-2.3, 1.36, 28.71], [-2.3, 7.37, 28.71], [-4.6, 8.75, 27.33], [-3.45, 2.17, 26.53], [-5.75, 2.17, 26.53], [-2.3, 8.75, 25.7], [-4.6, 1.37, 24.28], [-4.6, 7.37, 24.33], [-2.33, 8.75, 22.87], [-5.77, 2.15, 22.0], [-3.43, 2.15, 22.0], [-4.6, 0.06, 21.11], [-1.96, 1.42, 19.83], [-2.48, 7.37, 19.91], [-4.6, 4.37, 31.47], [-8.05, 6.56, 30.95], [-5.75, 6.56, 30.95], [-6.9, 4.36, 30.04], [-4.6, 5.75, 28.71], [-4.6, 2.98, 28.71], [-6.9, 4.36, 27.33], [-5.75, 6.56, 26.53], [-8.05, 6.56, 26.53], [-4.6, 4.36, 25.7], [-6.89, 5.75, 24.32], [-6.89, 2.97, 24.33], [-4.6, 4.29, 22.89], [-8.04, 6.57, 22.06], [-5.74, 6.56, 22.13], [-6.89, 4.37, 21.23], [-4.6, 5.53, 20.12], [-4.6, 2.74, 19.76], [-6.9, 8.75, 31.47], [-1.15, 2.17, 30.95], [-8.05, 2.17, 30.95], [-0.0, 8.75, 30.04], [-6.9, 1.36, 28.71], [-6.9, 7.37, 28.71], [-9.2, 8.75, 27.33], [-8.05, 2.17, 26.53], [-1.15, 2.17, 26.53], [-6.9, 8.75, 25.7], [-9.2, 1.35, 24.35], [-9.2, 7.35, 24.31], [-6.87, 8.75, 22.87], [-1.15, 2.16, 22.21], [-8.05, 2.16, 22.21], [-9.2, 8.72, 21.27], [-7.25, 1.42, 19.83], [-6.72, 7.37, 19.91]], "largest_force_eV_per_A": 0.032}, "run_times": ["structure search with the learned potential PET-MAD and D3 (180 atoms): 229 s on 16 vCPUs (Intel Xeon).", "r²SCAN+rVV10 relaxation of a slab in our DFT code, 7 runs (72 to 180 atoms): 61 to 742 s each on 16 vCPUs (Intel Xeon).", "r²SCAN+rVV10 single point of a slab in our DFT code, 7 runs (72 to 180 atoms): 50 to 483 s each on 16 vCPUs (Intel Xeon)."]}